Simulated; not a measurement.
{"formula": "W3Se2S4", "space_group": "P-6m2", "property": "relaxed structure and formation energy", "method": {"name": "r²SCAN+rVV10", "program": "our DFT code", "known_error": "On layered crystals in our tests, it missed measured formation enthalpies by 0.08 eV per atom and volumes by 1.9% on average. Its competing phases and elements may have used any of our builds. Put on one zero, their energies agreed within 0.13 meV per atom in nine of ten, but about one magnetic run in fifty ended in another state."}, "notes": ["The values with spin–orbit coupling rest on a further run, with no atom moved. All the others leave it out. In our tests on six compounds, our DFT code and VASP differed by 0.01 eV per atom on average in the coupling's effect on the formation energy.", "The hull is built from a list of measured and predicted phases of these elements, in the same method. Most of those were relaxed by a learned potential and then loosely by DFT, which in a few left the potential's cell as it was.", "In our tests the cohesive energies of 22 transition metals missed by 0.4 eV per atom on average, and a compound carries its elements' errors in proportion.", "A label such as W1 counts that element's sites, in the structure's order.", "The formation energy is relative to bcc W, trigonal Se and orthorhombic S₈.", "With spin–orbit coupling a gap in r²SCAN+rVV10 is usually too narrow, so it needn't be nearer the real one than the gap without."], "caution": "Some of these results are doubtful; see the notes after them.", "values": {"formation_energy_eV_per_atom": -0.796, "energy_above_hull_meV_per_atom": 20, "cohesive_energy_eV_per_atom": 5.56, "band_gap_eV": 1.06, "gap_is_direct": false, "least_direct_gap_eV": 1.1, "density_g_per_cm3": 7.93, "volume_Å3_per_atom": 19.5, "magnetic_order": "none", "formation_energy_with_spin_orbit_eV_per_atom": -0.771, "band_gap_with_spin_orbit_eV": 0.85, "least_direct_gap_with_spin_orbit_eV": 0.85, "dimensions_of_bonding": 2, "is_polar": false, "nearest_neighbours_Å": {"W–S": 2.42, "W–Se": 2.51}, "neighbours": {"W1": "6 Se at 2.51 Å and 6 W at 3.21 Å [WSe₆ trigonal prism]", "W2": "6 S at 2.42 Å and 6 W at 3.21 Å [WS₆ trigonal prism]", "Se": "3 W at 2.51 Å", "S1": "3 W at 2.42 Å", "S2": "3 W at 2.42 Å"}, "lowest_mixture_of_other_formulas": [{"formula": "WS2", "space_group": "P6_3/mmc", "share_of_atoms": 0.667, "formation_energy_eV_per_atom": -0.916, "structure_is_from": "the Materials Project"}, {"formula": "WSe2", "space_group": "P6_3/mmc", "share_of_atoms": 0.333, "formation_energy_eV_per_atom": -0.614, "structure_is_from": "the Materials Project"}], "energy_above_that_mixture_meV_per_atom": 20}, "structure": {"cell": {"a": 3.21, "c": 19.665}, "sites": [["W", "1a", 0, 0, 0], ["W", "2h", "1/3", "2/3", 0.3271], ["Se", "2h", "1/3", "2/3", 0.0864], ["S", "2g", 0, 0, 0.2483], ["S", "2g", 0, 0, 0.4058]], "relaxed_in": "r²SCAN+rVV10", "before_relaxation": {"source": "a calculated one from the Alexandria database", "space_group": "P-6m2", "cell": {"a": 3.232, "c": 21.872}, "sites": [["W", "1a", 0, 0, 0], ["W", "2h", "1/3", "2/3", 0.3328], ["Se", "2h", "1/3", "2/3", 0.0785], ["S", "2g", 0, 0, 0.2615], ["S", "2g", 0, 0, 0.404]]}}, "notes_on_the_results": {"notes": ["DFT reaches this structure both by itself and after a learned potential has taken the relaxation's first steps. No distortion of lower symmetry was looked for, except any that an order of spins or orbitals brings, so the crystal may be unstable against one.", "In a separate calculation of its elastic constants at 0 K, a strain lowered the structure's energy, so it came out mechanically unstable. These values are for it undistorted.", "Through its 6 Se, W1 shares edges with 6 W. Through its 6 S, W2 shares edges with 6 W.", "The strongest bonds, judged by their lengths, form layers, and the shortest contact between those is Se–S at 3.68 Å.", "Another structure of this formula, one from the Materials Project in space group P3m1, is level with the crystal, and has nearly the same volume.", "No moments survive from a start with parallel spins.", "The band gap is indirect, from A to K. The least direct gap lies at H.", "At its size, the gap in r²SCAN+rVV10 is typically 20 to 40% too narrow, by our tests, and can be under half the real one."]}, "run_times": {"relaxation_and_ground_state": ["The learned potential PET-MAD, first guess at the structure, which DFT may not use (9 atoms): 12 s on 4 vCPUs (Intel Xeon).", "Our DFT code, r²SCAN+rVV10 single point, 3 runs (9 atoms): from 6 s (36 k-points) to 18 s (98 k-points, spin-polarised) on 4 vCPUs (AMD EPYC), summing to 41 s.", "Our DFT code, r²SCAN+rVV10 relaxation, 3 runs (9 atoms): from 10 s (36 k-points, 3 steps) to 28 s (98 k-points, 7 steps) on 4 vCPUs (AMD EPYC), summing to 55 s.", "Our DFT code, r²SCAN+rVV10 relaxation (9 atoms, 288 k-points, 2 steps): 7 s on 16 vCPUs (AMD EPYC).", "Our DFT code, r²SCAN+rVV10 single point with band energies, 3 runs (9 atoms, 98 k-points): from 11 s (bands at 12 k-points) to 21 s (bands at 67 k-points) on 4 vCPUs (AMD EPYC), summing to 45 s.", "Our DFT code, r²SCAN+rVV10+SOC single point with band energies, 2 runs (9 atoms, 36 k-points): 8 s (bands at 11 k-points) and 8 s (with a search for the band edges over many further k-points) on 16 vCPUs (AMD EPYC).", "Together these used 16 vCPU-minutes."]}}